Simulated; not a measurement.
{"formula": "LaYCu2O2Se2", "space_group": "P4mm", "property": "electronic permittivity and Born charges", "method": {"name": "HSE06 perturbation theory, with the ions held, on the structure from r²SCAN", "program": "dft", "known_error": "In our tests of HSE06 on 19 crystals without moments, the electronic permittivity was typically 2% from the measured one, and at worst 35% too low."}, "notes": ["The indices and the reflectance, at normal incidence, hold well below the gap and above the vibrations, and the polarisability is by Clausius and Mossotti's relation. A single permittivity is a mean over directions, and the single index and the reflectance follow from the mean electronic permittivity. The principal indices are listed lowest first, and the birefringence is their spread.", "Tensors have x along a and y in the plane of a and b, and a Born tensor is that of the atom at its site's listed position, with a row for each direction of the field. An element's sites are numbered in the structure's order.", "The structure's stability wasn't tested in HSE06.", "The remaining notes are on the crystal's structure and ground state.", "r²SCAN binds monovalent Cu in oxides too weakly against divalent Cu and the metal, by about 0.1 eV for each Cu atom in our test against measurement. So it makes Cu₂O unstable against CuO and Cu, though the real one is stable.", "r²SCAN puts Cu's and Ag's filled d levels too high, so such a compound's gap is typically 0.6 to 1.1 eV too narrow, and can close."], "structure": {"cell": {"a": 3.966, "c": 8.777}, "sites": [["La", "1a", 0, 0, 0], ["Y", "1b", 0.5, 0.5, 0.2681], ["Cu", "2c", 0.5, 0, 0.6329], ["O", "2c", 0.5, 0, 0.1476], ["Se", "1a", 0, 0, 0.461], ["Se", "1b", 0.5, 0.5, 0.8084]], "relaxed_in": "r²SCAN", "starting_structure": "a calculated one from the Open Quantum Materials Database"}, "values": {"electronic_permittivity": 6.51, "refractive_index": 2.55, "principal_refractive_indices": [2.425, 2.611, 2.611], "birefringence": 0.186, "reflectance_below_the_gap": 0.191, "electronic_polarisability_Å3_per_formula_unit": 21.3, "electronic_permittivity_tensor": [[6.82, 0, 0], [0, 6.82, 0], [0, 0, 5.88]], "born_charges_e": [{"site": "La", "mean": 4.5, "tensor": [[4.4, 0, 0], [0, 4.4, 0], [0, 0, 4.7]]}, {"site": "Y", "mean": 4.47, "tensor": [[4.51, 0, 0], [0, 4.51, 0], [0, 0, 4.4]]}, {"site": "Cu", "mean": 0.82, "tensor": [[1.0, 0, 0], [0, 0.92, 0], [0, 0, 0.55]]}, {"site": "O", "mean": -3.11, "tensor": [[-3.06, 0, 0], [0, -2.9, 0], [0, 0, -3.36]]}, {"site": "Se1", "mean": -2.18, "tensor": [[-2.45, 0, 0], [0, -2.45, 0], [0, 0, -1.64]]}, {"site": "Se2", "mean": -2.22, "tensor": [[-2.42, 0, 0], [0, -2.42, 0], [0, 0, -1.84]]}]}, "ground_state": {"method": "r²SCAN", "program": "dft", "energy_above_hull_meV_per_atom": 19, "magnetic_order": "none"}, "run_times": {"this_property": ["HSE06 single point (8 atoms, 32 k-points): 14 s on 16 vCPUs (Intel Xeon).", "HSE06 DFPT permittivity and Born charges with their ground state (8 atoms, 32 k-points, 400-point k-mesh for the field's response in a reduced basis, 864-point k-mesh for the sum of the electric susceptibility, 18-point k-mesh for the exact exchange in that response): 8.3 min on 32 vCPUs (Intel Xeon).", "Together these used 4.5 vCPU-hours."]}}